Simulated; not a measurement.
{"formula": "Cd8Te7Se", "space_group": "F-43m", "property": "barrier to an ion's migration", "of": {"ion": "Cd", "charge": 2, "mechanism": "interstitial", "path": "the easiest"}, "method": {"name": "r²SCAN+rVV10 in a supercell, on paths from nudged elastic bands in the learned potential PET-MAD", "program": "The DFT code, with UPET 0.3.1 and ASE 3.30 for the paths", "known_error": "For insulators' own interstitials we have compared only four barriers with measurements, and plain r²SCAN was 0.2 to 0.4 eV too low for F in three fluorites, and 0.06 for Ag in AgBr."}, "notes": ["The barrier is the least energy, above the lowest form of one isolated interstitial, at which the hops that were found join into an endless path. The energy to make the interstitial, its binding to other defects, and zero-point motion are left out.", "The supercell has 64 atoms and repeats every 12.9 Å, with the crystal's lattice held. The interstitial is made by adding Cd²⁺, against a uniform background charge, so no polaron goes with it.", "The potential's own values, the hops' lengths and the size corrections come from structures that the learned potential PET-MAD relaxed and DFT didn't. The potential was trained on r²SCAN, and has no notion of charge.", "Each energy has its own size correction, for the strain between the defect and its periodic copies, which the potential finds in a cell of 256 atoms.", "Fixed settings of the search for hops, unless a run says otherwise: BFGS relaxes the defect's forms to 0.015 eV/Å or for 150 steps, whichever comes first. A band starts with 5 to 9 images between its ends, and has springs of 1 eV/Å² and the improved tangent. FIRE moves it to 0.3 eV/Å or for 25 steps, and then, with its top image climbing and looser limits for the others, to 0.04 eV/Å or for 80 steps. A band that passes a resting place is split there. A top image that hasn't settled is then moved on its own, by BFGS. A hop is given up if its ends relax to other places, if over 0.12 eV/Å is left on its top image, or if an atom jumps over 2.2 Å between images. In a larger cell BFGS relaxes each form and saddle to 0.01 eV/Å or for 110 steps, with a saddle kept from moving along its band. Any band still running 120 minutes into the search is stopped, and so is any relaxation at 180 minutes.", "Fixed settings of DFT's correction of a hop: it takes up to 10 quasi-Newton steps, which start from the potential's force constants and move no atom over 0.2 Å. They end once the next is predicted to change the energy by under 0.02 eV, or 0.06 after the last that is allowed, and that change is added. A saddle whose first forces reach 0.15 eV/Å (rms) is also tested by a step off it, if any step is left.", "The values leave out spin–orbit coupling.", "The remaining notes are on the crystal's structure and ground state.", "Without spin–orbit coupling, a narrow gap in r²SCAN+rVV10 of a compound of Sb, Te, Hg or Tl can be too wide as well as too narrow.", "With spin–orbit coupling a gap in r²SCAN+rVV10 is usually too narrow, so it needn't be nearer the real one than the gap without."], "caution": "Some of these results are doubtful; see the notes after them.", "values": {"barrier_eV": 0.49, "path_crosses_the_crystal": "in all three directions", "hops_calculated_in_DFT": [{"between": "form A and form C", "length_Å": 2.79, "direction": "along ⟨111⟩", "saddle_above_the_lowest_form_eV": 0.33}, {"between": "form B and form D", "length_Å": 2.83, "direction": "along ⟨111⟩", "saddle_above_the_lowest_form_eV": 0.38}, {"between": "form A and form A", "length_Å": 4.58, "direction": "along ⟨110⟩", "saddle_above_the_lowest_form_eV": 0.49}, {"between": "form A and form B", "length_Å": 4.56, "direction": "along ⟨110⟩", "saddle_above_the_lowest_form_eV": 0.55}, {"between": "form B and form B", "length_Å": 4.52, "direction": "along ⟨110⟩", "saddle_above_the_lowest_form_eV": 0.57}, {"between": "form A and form D", "atoms_move_by_Å": [3.24, 2.77], "saddle_above_the_lowest_form_eV": 0.66}], "energy_above_the_lowest_form_eV": {"form A": 0.0, "form B": 0.08}, "neighbours_of_the_moving_ion": {"at_the_limiting_saddle": "3 Te at 2.84 Å, 2 more Te at 3.83 Å and 1 Se at 3.94 Å", "nearest_other_atom_there": "Cd at 2.97 Å", "nearest_Te_there_had_they_not_moved": "2.73 to 2.80 Å"}, "size_correction_in_the_barrier_eV": 0.03, "by_the_learned_potential_alone": {"barrier_eV": 0.57, "energies_along_the_limiting_hop_without_size_correction_eV": [0.0, 0.1, 0.38, 0.53, 0.46, 0.38, 0.46, 0.55, 0.37, 0.08, 0.0], "limiting_hop_bows_by_Å": 1.4}}, "structure": {"cell": {"a": 12.931}, "sites": [["Cd", "16e", 0.1254, 0.1254, 0.1254], ["Cd", "16e", 0.6201, 0.6201, 0.6201], ["Te", "4a", 0, 0, 0], ["Te", "24g", 0.5011, 0.25, 0.25], ["Se", "4b", 0.5, 0.5, 0.5]], "relaxed_in": "r²SCAN+rVV10", "starting_structure": "an ordered model of a disordered alloy, made by putting other elements into a structure from the Materials Project or the Crystallography Open Database and relaxing it with the learned potential PET-OMat"}, "ground_state": {"method": "r²SCAN+rVV10", "program": "dft", "energy_above_hull_meV_per_atom": 7, "magnetic_order": "none"}, "notes_on_the_results": {"notes": ["As the potential relaxes it, without DFT, the interstitial can rest in several forms. Form A is at (0.13, 0.13, 0.87), with 4 Te at 2.85 Å and 6 Cd at 3.39 to 3.43 Å. Form B, which is 0.10 eV higher, is at (0.12, 0.38, 0.12), with 1 Se at 2.73 Å and 3 Te at 2.86 Å. Form C, which is 0.26 eV higher, is at (0.25, 0.25, 0.75), with 6 Te at 3.18 Å and 4 Cd at 3.14 Å. Form D, which is 0.36 eV higher, is at (0.25, 0.25, 0.25), with 6 Te at 3.18 to 3.23 Å and 4 Cd at 3.07 Å.", "For the lowest interstitial, the other form and 2 of the other saddles, DFT's energy is that of a structure which the potential relaxed and DFT didn't, since DFT's forces on it were already small.", "In the potential, and before any correction for the cell's size, the limiting hop has a resting place on the way, 0.16 eV below the saddle.", "On the potential's interstitial and saddle, r²SCAN+rVV10 found forces of 0.05 eV/Å (rms). Relaxing the saddle in r²SCAN+rVV10 moved atoms by up to 0.20 Å. That took 1 step for the saddle.", "In the supercell the potential has 0.55 eV for the saddle that limits its own easiest path, and on the same structures, with no atom moved, a second potential, PET-OMat, has 0.40 eV.", "The search follows a limited number of forms and hops, and can miss a lower path. Of 21 candidate hops, 17 were followed to a saddle, and 6 of those proved to be several hops in a row.", "The remaining notes are on the crystal's structure and ground state.", "The ground state's band edges weren't searched for again with spin–orbit coupling, so its gap with that may be too wide."]}, "run_times": {"this_property": ["The learned potential PET-MAD, relaxations and nudged elastic bands for an interstitial's hops (65 atoms, at least 17 paths, minima and saddles relaxed again with 257 atoms): 28 min on 16 vCPUs (AMD EPYC).", "The learned potential PET-MAD, finite-difference Hessian to precondition DFT's steps, 8 runs (65 atoms): 47 to 65 s each on 4 vCPUs (AMD EPYC), summing to 7.7 min.", "r²SCAN+rVV10 single point, 12 runs (65 atoms, 4 k-points, charged cell): 22 to 45 s each on 16 vCPUs (AMD EPYC), summing to 5.9 min.", "Together these used 9.6 vCPU-hours."]}}